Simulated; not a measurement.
{"material": "amorphous Sn₅₁Ga₂₇Si₁₂Zn₁₀ oxide", "nominal_atomic_percent": {"Ga": 9.76, "O": 63.83, "Si": 4.34, "Sn": 18.44, "Zn": 3.62}, "how_its_cells_were_made": "The learned potential PET-MAD-S 1.6 cooled 6 melts of about 101 atoms (starting temperature 3300 to 3700 K) at 72 to 81 K/ps, with its pressure corrected to DFT's, to 45% of their starting temperature, and then to 300 K in a few ps. VASP, in r²SCAN+rVV10 without spin, then relaxed each glass's atoms and volume at 0 K. Springs kept the hot anions from pairing. So fast a quench leaves more disorder than a real glass has, and the composition may really crystallise or unmix.", "cells": 6, "density": {"method": "The volume that VASP's r²SCAN+rVV10 gave after the learned potential's quench.", "known_error": "It was 4% from the measured density (root mean square) in 45 oxide glasses and dense films.", "g_per_cm3": 5.7}, "thermal_conductivity": {"method": "Calculated by the harmonic theory of Allen and Feldman, in r²SCAN+rVV10 without spin, by our plane-wave PAW DFT code. That relaxed each cell's atoms again at its volume, to 0.003 eV/Å, and found its force constants by perturbation theory, at 500 eV and Γ. They were interpolated to 4×4×4 wavevectors, with the long-ranged forces of the Born charges. A mode's diffusivity sums its couplings to the others by the heat flux, and we gave that sum's delta function a Gaussian's standard deviation of 1.1 to 1.2 meV, which is four spacings of the lower half of the modes. The modes have Bose–Einstein statistics, and the structure is frozen at every temperature. Anharmonicity, the long free paths of sound waves, any electrons' heat and a film's interfaces are left out.", "known_error": "It usually reads low, and it failed its check on films. For about 55 bulk oxide glasses at room temperature, it gave a median 0.8 of the measured value, and 0.65 to 1.1 for eight in ten. About a quarter of those were measured as diffusivities, which we multiplied by our own heat capacities. For 19 oxide and nitride films the median was 0.8 too, but that range was 0.5 to 1.6, and it predicted the changes between one laboratory's films no better than assuming none. In–Zn and In–Ga–Zn oxides read 0.45 to 0.75, and no oxide of Hf or Zr could be checked. Other temperatures are nearly unchecked, and the cold values can be much lower still, as Si₃N₄'s was at 100 K.", "numerical_tests": "In tests on three to fourteen oxide cells each, other k-points, a higher cutoff or HSE06 moved the value at 300 K by under 2%. Twice the atoms moved Al₂O₃'s by 2%, and SiO₂'s by −1 ± 8%. VASP's force constants, with our own sum, agreed within 3% in two cells.", "at_300_k_w_per_m_k": 0.776, "its_standard_error_over_the_cells": 0.01, "by_cell_at_300_k_w_per_m_k": {"1": 0.773, "2": 0.784, "3": 0.774, "4": 0.818, "5": 0.712, "6": 0.796}, "thermal_diffusivity_at_300_k_mm2_per_s": 0.318, "by_temperature_w_per_m_k": {"100 K": 0.423, "150 K": 0.565, "200 K": 0.661, "250 K": 0.729, "300 K": 0.776, "400 K": 0.835, "500 K": 0.868, "600 K": 0.887}}, "minimum_thermal_conductivity": {"method": "Cahill and Pohl's formula, for comparison, with the speeds of sound from Voigt's averages of VASP's r²SCAN+rVV10 elastic constants. For those a learned potential proposed how the ions follow a strain.", "known_error": "For about 75 oxides and nitrides, the value at 300 K was a median 1.0 times the measured one, and 0.7 to 1.6 for eight in ten. Such cells' Young's moduli average about a fifth under the measured ones, so the speeds are probably a tenth low.", "longitudinal_and_transverse_speeds_km_per_s": [5.38, 2.87], "at_300_k_w_per_m_k": 1.0, "at_high_temperature_w_per_m_k": 1.2}, "thermodynamics": {"method": "Our harmonic sums over the same r²SCAN+rVV10 modes of our DFT code, at constant volume.", "known_error": "They weren't checked against measurements. They leave out anharmonicity, expansion, the glass transition and the configurational entropy.", "heat_capacity_j_per_g_k": {"100 K": 0.175, "150 K": 0.264, "200 K": 0.334, "250 K": 0.388, "300 K": 0.429, "400 K": 0.482, "500 K": 0.514, "600 K": 0.534}, "vibrational_entropy_at_300_k_j_per_k_and_mole_of_atoms": 18.9, "zero_point_energy_mev_per_atom": 73.3}, "vibrations": {"method": "Our sums over the same harmonic r²SCAN+rVV10 modes and Allen–Feldman diffusivities of our DFT code, with the cells pooled. A participation ratio is 1 where all atoms share a mode's energy equally.", "known_error": "They weren't checked against measurements. In four cells of various glasses, VASP's wavenumbers agreed within about 5 cm⁻¹ (root mean square). So small a cell describes the lowest band poorly, and overstates a localised mode's participation ratio.", "columns": ["per cent of the modes", "their mean diffusivity in mm²/s", "per cent of the conductivity at 300 K", "their mean participation ratio at Γ", "per cent of the infrared intensity at Γ, by the Born charges of every cell"], "by_wavenumber_per_cm": {"0 to 100": [7.8, 0.608, 20.3, 0.26, 1.1], "100 to 200": [19.0, 0.422, 33.0, 0.35, 4.6], "200 to 300": [16.7, 0.304, 19.5, 0.4, 11.5], "300 to 400": [12.2, 0.208, 8.7, 0.33, 13.1], "400 to 500": [11.5, 0.21, 7.1, 0.26, 19.2], "500 to 600": [11.3, 0.225, 6.4, 0.25, 17.4], "600 to 700": [8.8, 0.189, 3.4, 0.18, 12.1], "700 to 800": [6.4, 0.109, 1.2, 0.11, 6.3], "800 to 900": [3.0, 0.047, 0.2, 0.05, 4.8], "900 to 1000": [2.1, 0.052, 0.1, 0.04, 5.6], "1000 to 1100": [1.1, 0.078, 0.1, 0.05, 4.2], "1100 to 1200": [0.1, 0.052, 0.0, null, 0.0], "1200 to 1300": [0.1, 0.01, 0.0, 0.02, 0.2]}}, "dielectric_response": {"method": "Perturbation theory in r²SCAN+rVV10 by our DFT code, on a shifted 2×2×2 mesh, with the ions' part from the harmonic modes at Γ. One soft mode can dominate that part in a cell, so these are medians over every cell.", "known_error": "These weren't themselves checked against measurements. In 356 oxide cells both constants were a median 2% above those of a method in VASP, whose static constant erred by about 25% against measured oxides. That one was 1.6 to 1.8 times too high for five of nine films with much La or Zr, and only 0.4 to 0.6 of the four highest measured constants, those of Nb₂O₅, SrTa₂O₆, LaLuO₃ and a bismuth borate.", "electronic_dielectric_constant": 3.82, "static_dielectric_constant": 12.7, "mean_born_charges_e": {"Ga": 3.01, "O": -1.99, "Si": 3.4, "Sn": 4.04, "Zn": 2.23}}, "run_times": ["r²SCAN+rVV10 relaxation, perturbation theory with a field and Allen–Feldman sums in our DFT code, 6 runs (100 to 102 atoms): 561 to 789 s each on 16 vCPUs (AMD EPYC)."]}